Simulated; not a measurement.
{"formula": "NbO2", "space_group": "P2_1/c", "property": "surface energy and band edges", "of": {"face": "(0 1 0)", "termination": "O, with O at 0.14 Å and Nb at 1.00 Å beneath it as cut"}, "method": {"name": "r²SCAN on a slab, with HSE06 for the band edges that are marked so", "program": "dft", "known_error": "In our tests on ten faces, ionisation energies were on average 0.4 eV off in HSE06 and 0.8 in r²SCAN, and up to 1.1 and 1.7 too low (MgO), and seven faces' affinities 0.3 and 0.4 eV off on average, and up to 0.9 and 1.2; the surface energy is untested."}, "notes": ["The cut breaks 13.8 Nb–O (1.92 to 2.04 Å) bonds per nm², for the two new faces together.", "The slab is bare and stoichiometric. A learned potential (PET-OMat) chose its cut and starting positions, from which r²SCAN relaxed it, with its middle held. A reconstruction may have been missed."], "caution": "The crystal's structure or ground state is in some doubt; see the notes after the results.", "structure": {"cell": {"a": 5.692, "b": 4.845, "c": 5.7, "beta": 116.53}, "sites": [["Nb", "4e", 0.2309, 0.0227, 0.2156], ["O", "4e", 0.1242, 0.7281, 0.404], ["O", "4e", 0.4045, 0.1997, 0.6083]], "relaxed_in": "r²SCAN", "starting_structure": "a calculated one from the Open Quantum Materials Database", "slab": {"atoms": 60, "thickness_A": 24.2, "surface_cell": {"a": 5.69, "b": 5.7, "gamma": 63.5}}}, "values": {"surface_energy_J_per_m2": 1.19, "ionisation_energy_eV": 5.09, "electron_affinity_eV": 4.67, "ionisation_energy_hse06_eV": 5.58, "electron_affinity_hse06_eV": 4.41, "gap_at_face_eV": 0.41, "tensile_surface_stress_averaged_over_directions_N_per_m": 0.2, "outer_atoms_move_out_from_slab_middle_A": {"O": -0.01}}, "ground_state": {"method": "r²SCAN", "program": "dft", "energy_above_hull_meV_per_atom": 0, "magnetic_order": "none"}, "notes_on_the_results": {"notes": ["The remaining notes are on the crystal's structure and ground state.", "In r²SCAN, a gap as narrow as this crystal's is often half the real one, or less."]}, "run_times": {"this_property": ["The learned potential PET-OMat, first guess at the structure, which DFT may not use (12 atoms): 11 s on 4 vCPUs (AMD EPYC).", "The learned potential PET-OMat, screening and relaxations of candidate slabs, 3 runs (at most 128 atoms): from 62 s (1 face) to 5.2 min (12 faces) on 16 vCPUs, summing to 7.8 min.", "r²SCAN relaxation in a fixed cell, 5 runs (cell with vacuum): from 47 s (36 atoms, 16 k-points, 12 steps) to 73 s (60 atoms, 20 k-points, 9 steps) on 16 vCPUs (AMD EPYC), summing to 5.3 min.", "r²SCAN single point, 5 runs (cell with vacuum): from 21 s (36 atoms, 30 k-points) to 48 s (60 atoms, 25 k-points) on 16 vCPUs (AMD EPYC), summing to 2.8 min.", "r²SCAN single point, 5 runs: from 11 s (12 atoms, 175 k-points) to 44 s (36 atoms, 12 k-points, cell with vacuum) on 4 vCPUs (AMD EPYC), summing to 2.0 min.", "r²SCAN single point with band energies, 2 runs (60 atoms, cell with vacuum): 98 s (30 k-points, bands at 28 k-points) and 2.0 min (25 k-points, bands at 38 k-points) on 16 vCPUs (AMD EPYC).", "r²SCAN single point with band energies (12 atoms, 126 k-points, bands at 1 k-point): 8 s on 4 vCPUs (AMD EPYC).", "HSE06 single point with band energies (12 atoms, 126 k-points, bands at 3 k-points): 28 s on 16 vCPUs (AMD EPYC).", "HSE06 single point, 2 runs (36 atoms, cell with vacuum): 4.3 min (9 k-points) and 6.0 min (12 k-points) on 16 vCPUs (AMD EPYC).", "Together these used 8.2 vCPU-hours.", "These runs were for 3 cuts of its faces together."]}}